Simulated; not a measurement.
{"formula": "Rb2Hg3Se4", "space_group": "Ibam", "property": "large polarons", "method": {"name": "r²SCAN+rVV10, by Fröhlich's model and Feynman's solution of it, from the band masses, the Born charges and the vibrations at Γ, with the response to a field in r²SCAN", "program": "dft", "known_error": "In our tests on six simple semiconductors and halides, the electrons' coupling lay within 20% of the value that follows from measurements in five (listed by Devreese, arXiv:cond-mat/0004497) and was half of it in CuCl (whose measured phonon we took from memory), and holes, edges of d or f bands and compounds of Pb, Bi or Po weren't tested."}, "notes": ["Spin–orbit coupling is left out. Where an edge is made of the levels of Hg or Se, other than s levels, it can change that carrier's mass severalfold, and the other values change with the mass.", "Masses are in electron masses, at the polar phonons' energy from each band edge, and α is the Fröhlich coupling. The model leaves out short-range forces, which can trap a carrier whatever its α.", "Here k is in the reciprocal vectors of the cell that is given.", "The remaining notes are on the crystal's structure and ground state.", "The gap in r²SCAN+rVV10 is typically 20 to 30% too narrow, by our tests."], "caution": "Some of these results are doubtful; see the notes after them.", "values": {"electron_frohlich_coupling": null, "electron_polaron_binding_meV": null, "electron_polaron_mass_m_e": null, "hole_frohlich_coupling": null, "hole_polaron_binding_meV": null, "hole_polaron_mass_m_e": null, "mean_longitudinal_polar_phonon_meV": null}, "structure": {"cell": {"a": 6.424, "b": 11.704, "c": 14.492}, "sites": [["Rb", "8j", 0.2294, 0.3804, 0], ["Hg", "4a", 0, 0, 0.25], ["Hg", "8g", 0, 0.3391, 0.25], ["Se", "16k", 0.2236, 0.1315, 0.133]], "relaxed_in": "r²SCAN+rVV10", "starting_structure": "a calculated one from the Materials Project"}, "ground_state": {"method": "r²SCAN+rVV10", "program": "dft", "energy_above_hull_meV_per_atom": 0, "magnetic_order": "none"}, "notes_on_the_results": {"notes": ["A polar vibration is so soft that the coupling depends on small errors in the forces. The lowest polar one lies at 21 cm⁻¹, and its kinetic energy is 40% Se, 38% Hg and 22% Rb. Adding (2.5 meV)² to the square of each vibration's energy changes the coupling by more than our limit of 8%.", "ε∞ is 5.64 and ε₀ is 25.7, and 1/ε∞ − 1/ε₀, as a mean over directions, is 0.132. The longitudinal polar modes that screen most lie between 4 and 19 meV. One mean stands for them only roughly. Of all this, only ε∞ counts as a value.", "Electrons, at Γ: the conductivity mass is 0.21, and α uses ⟨√m⟩² = 0.21. Summed over the polar modes, α is 2.30, and with a mean phonon of 11 meV the length √(ħ/2mω) is 41.0 Å. The polaron is bound by 25.2 meV, and its mass is 0.33. None of these numbers for the electrons counts as a value, since they rest on that soft vibration.", "Holes, at a point near k = (0.33, 0.33, 0): the conductivity mass is 1.5, and α uses ⟨√m⟩² = 1.6. Summed over the polar modes, α is 6.30, and with a mean phonon of 11 meV the length √(ħ/2mω) is 14.9 Å. The polaron is bound by 75.7 meV, and its mass is 19. By direction and band, the masses run from about 1.1 to 3.7 or more, so one mass stands for them only roughly. The polaron's binding and mass are unsure, since so strongly coupled a carrier may well trap itself and hop, which a large polaron's model doesn't describe. None of these numbers for the holes counts as a value, since they rest on that soft vibration, and since in r²SCAN+rVV10 another valley at a point near k = (0.18, 0, 1), or a flat stretch of the band, lies within 0.05 eV of their edge, and the model leaves that out."]}, "run_times": {"this_property": ["r²SCAN+rVV10 finite-difference Γ-point phonons with their ground state (18 atoms, 45 k-points): 2.7 min on 16 vCPUs (AMD EPYC).", "r²SCAN DFPT permittivity and Born charges with their ground state (18 atoms, 45 k-points, further k-points of its own for the field's response): 2.2 min on 16 vCPUs (AMD EPYC).", "r²SCAN+rVV10 single point with band energies, 5 runs (18 atoms, 24 k-points): from 11 s (bands at 19 k-points) to 56 s (bands at 197 k-points) on 16 vCPUs (AMD EPYC), summing to 2.2 min.", "r²SCAN+rVV10 single point with band energies (18 atoms, 24 k-points, bands at 1 k-point): 15 s on 4 vCPUs (AMD EPYC).", "Together these used 1.9 vCPU-hours."]}}